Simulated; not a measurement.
{"formula": "LaYRhPd", "space_group": "F-43m", "property": "optical response and colour of a metal", "method": {"name": "r²SCAN", "program": "dft", "known_error": "In our tests on 21 metals, its reflectance near 633 nm missed the measured one by 4 percentage points in the median, but by 19 to 28 in copper, TiN and AuAl₂, and in an earlier test by 38 in VN."}, "notes": ["The spectrum is that of independent particles, without local fields or spin–orbit coupling. The free electrons' damping isn't calculated, but taken as 0.1 eV. The transitions between bands are smeared by 0.1 eV, and their lifetimes, which would smooth peaks and dips, are left out.", "A reflectance is a flat surface's at normal incidence, and the colour is that of its mirror reflection in daylight. They and ε are means over polarisations. The film is free-standing and has that mean ε, and the sunlight is AM1.5G. The sphere is far smaller than the wavelength, and a value for a range is a mean over photon energy.", "r²SCAN misplaces the f levels of La, so the transitions from or to them are unreliable.", "The lowest plasmon is taken as the first energy at which ε₁ rises through zero with an ε₂ under 2, or under 5 if that zero is sharp. The strongest peak of energy loss can lie far higher. Over 8 eV ε₁ often grazes zero, so the plasmon can be many eV wide, and another zero could have counted. Its energy hasn't been tested against measurement."], "values": {"unscreened_plasma_energy_of_free_electrons_eV": 5.23, "lowest_plasmon_eV": 10.14, "interband_onset_eV": null, "reflectance_percent": {"450 nm": 45, "550 nm": 51, "633 nm": 52, "650 nm": 51}, "permittivity_at_633_nm": {"ε1": -0.59, "ε2": 17}, "interband_ε2": {"0.5 eV": 9.2, "0.75 eV": 22, "1 eV": 28, "1.25 eV": 23, "1.5 eV": 16, "2 eV": 17, "3 eV": 11, "5 eV": 8.0}, "plasmonic_quality_−ε1/ε2_at_633_nm": 0.03, "colour_CIELAB": {"L*": 76, "a*": 2, "b*": 5, "C*": 5}, "sunlight_absorbed_by_an_opaque_piece_percent": 44, "daylight_through_a_10_nm_film_percent": 31, "absorption_of_a_small_sphere_in_water_um2_per_um3": {"400 to 700 nm": 19, "700 to 1350 nm": 7.0}, "mean_interband_ε2_from_800_to_2500_nm": 21}, "structure": {"cell": {"a": 7.089}, "sites": [["La", "4a", 0, 0, 0], ["Y", "4b", 0.5, 0.5, 0.5], ["Rh", "4c", 0.25, 0.25, 0.25], ["Pd", "4d", 0.75, 0.75, 0.75]], "relaxed_in": "r²SCAN", "starting_structure": "a calculated one from the Alexandria database"}, "ground_state": {"method": "r²SCAN", "program": "dft", "energy_above_hull_meV_per_atom": 94, "magnetic_order": "none"}, "notes_on_the_results": {"notes": ["The mean ε₁ first rises through zero at 2.47 eV, but with an ε₂ of 12 that is too damped to count as a plasmon. The lowest zero that is sharp, or has little loss, is the plasmon at 10.14 eV.", "Up to 8 eV, the mean ε₂ of the transitions between bands has local peaks of 28 at 1.0 eV, 12 at 4.4 eV and 11 at 5.6 eV. It is already over 1 at 0.3 eV, the lowest energy that is looked at, so no onset is given. A clear window, in which it stays under 1 just above the plasmon, is looked for only where the plasmon lies under 5 eV.", "Between 0.5 and 5 eV, a small sphere of it in water absorbs with its most prominent peak at 4.78 eV, where its cross-section for each volume is 64 μm² per μm³ and ε is −1.7 + 7.6i. The sphere's plasmon needs ε₁ near −3.5 and a small ε₂."]}, "run_times": {"this_property": ["r²SCAN single point with independent-particle optics (4 atoms, 9×9×9 k-mesh, 83 bands, k·p interpolation between the k-points): 22 s on 4 vCPUs (AMD EPYC)."]}}